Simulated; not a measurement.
{"formula": "La2AuSn", "space_group": "Amm2", "property": "Bader charges", "method": {"name": "r²SCAN, with Bader's analysis of the density", "program": "our DFT code", "known_error": "In our tests on over 100 crystals, our DFT code's and VASP's mean charges of an element differed by 0.01 e in the median, and by about 0.3 e at most, in perchlorates, where our DFT code's match a calculation with all the electrons."}, "notes": ["Sites are numbered by element in the order of the structure's list, and are given only where an element's atoms differ by 0.05 e or more.", "A Bader charge is not an oxidation state: in a salt it's usually smaller, and in an alloy it also counts how the atoms share the space.", "Our own script averages the atoms' charges, and gives any maximum of the density on a bond between two like atoms of a non-metal or metalloid to those atoms.", "Electrons between the atoms, as in an electride, count as an atom's unless the density has a maximum there.", "The values leave out spin–orbit coupling."], "structure": {"cell": {"a": 4.622, "b": 4.479, "c": 11.757}, "sites": [["La", "2a", 0, 0, 0], ["La", "2b", 0.5, 0, 0.2756], ["Au", "2a", 0, 0, 0.7278], ["Sn", "2b", 0.5, 0, 0.5612]], "relaxed_in": "r²SCAN", "starting_structure": "a calculated one from the Open Quantum Materials Database"}, "values": {"mean_charges_e": {"La": 1.46, "Au": -1.57, "Sn": -1.36}, "charges_of_unlike_sites_e": {"La1": 1.42, "La2": 1.5}, "mean_basin_volumes_Å3": {"La": 25.3, "Au": 34.7, "Sn": 36.3}}, "ground_state": {"method": "r²SCAN", "program": "our DFT code", "energy_above_hull_meV_per_atom": 40, "magnetic_order": "none"}, "run_times": {"this_property": ["Our DFT code, r²SCAN single point with Bader charges (4 atoms, 1,760 k-points): 59 s on 4 vCPUs (AMD EPYC)."]}}